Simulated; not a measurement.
{"formula": "Y8ZnTe4Se3", "space_group": "R-3m", "property": "electric field gradients and quadrupole couplings", "method": {"name": "r²SCAN+rVV10", "program": "dft", "known_error": "In our tests on 74 crystals, 83 quadrupole couplings of various elements lay typically 10% from the measured ones, and within 25% four times in five, though small ones can be far off."}, "notes": ["The gradients are for atoms at rest. Vzz is the tensor's principal value of largest size. A coupling is the size of eQVzz/h, for the isotope's tabulated quadrupole moment Q (Stone, IAEA, INDC(NDS)-0833, 2021). A site's number counts its element's sites in the structure's order.", "Spin–orbit coupling is left out, which can move the gradients at and beside Te. In our tests it moved some heavy elements' by next to nothing, and Bi's in Bi₂Se₃ by over half."], "caution": "Some of these results are doubtful; see the notes after them.", "values": {"sites": {"Y1": {"Vzz_1e21_V_per_m2": null}, "Y2": {"Vzz_1e21_V_per_m2": -4.17, "asymmetry": 0.08}, "Zn": {"Vzz_1e21_V_per_m2": -0.32, "asymmetry": 0.0, "Vzz_axis": "along c", "isotope": "67Zn", "quadrupole_coupling_size_MHz": 0.951, "highest_NQR_line_MHz": 0.285}, "Te1": {"Vzz_1e21_V_per_m2": 5.82, "asymmetry": 0.0}, "Te2": {"Vzz_1e21_V_per_m2": 5.71, "asymmetry": 0.04}, "Se": {"Vzz_1e21_V_per_m2": 2.11, "asymmetry": 0.63}}}, "structure": {"cell": {"a": 8.362, "c": 21.057}, "sites": [["Y", "6c", 0, 0, 0.2602], ["Y", "18h", 0.1613, 0.8387, 0.0733], ["Zn", "3a", 0, 0, 0], ["Te", "3b", 0, 0, 0.5], ["Te", "9d", 0.5, 0, 0.5], ["Se", "9e", 0.5, 0, 0]], "relaxed_in": "r²SCAN+rVV10", "starting_structure": "a calculated one from the Alexandria database"}, "ground_state": {"method": "r²SCAN+rVV10", "program": "dft", "energy_above_hull_meV_per_atom": 14, "magnetic_order": "none"}, "notes_on_the_results": {"notes": ["In 10²¹ V/m², Vzz comes out as +0.15 (asymmetry 0.00) at Y1. That isn't given as a value, since it changes much with the k-points.", "At Zn, a coarser mesh of k-points changes the gradient by 7%.", "At Y2, Te1, Te2 and Se, a coarser mesh of k-points may change the gradient by up to a quarter, or by 0.04 × 10²¹ V/m² where it is small."]}, "run_times": {"this_property": ["r²SCAN+rVV10 single point with electric field gradients, 2 runs (16 atoms): 18 s (6×6×6 k-mesh) and 26 s (448 k-points) on 16 vCPUs (AMD EPYC)."]}}